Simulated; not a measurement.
{"formula": "SrGaNbO5", "space_group": "C2/c", "property": "lattice thermal conductivity", "of": {"temperature_K": 300}, "method": {"name": "harmonic phonons by finite displacements in r²SCAN", "program": "Our DFT code for the forces and phonopy 4.13 for the interpolation, with our own scripts for the force constants and sums", "known_error": "In our tests of r²SCAN, 11 of 136 crystals with a measured structure had an imaginary mode, and in 7 crystals whose lowest mode was at 20i to 73i cm⁻¹, VASP's lay within 9 cm⁻¹ of it."}, "notes": ["Wavevectors q are in the reciprocal axes of the conventional cell. After ≡ comes the shortest equivalent one.", "The remaining notes are on the crystal's structure and ground state.", "In a wide-gap oxide of Ti, V, Nb, Ta, Mo or W, the gap in r²SCAN is typically 0 to 15% below the measured edge of absorption, by our tests."], "caution": "Some of these results are doubtful; see the notes after them.", "values": {"conductivity_W_per_m_K": null}, "structure": {"cell": {"a": 6.91, "b": 9.245, "c": 7.484, "beta": 113.98}, "sites": [["Sr", "4e", 0, 0.3299, 0.25], ["Ga", "4e", 0, 0.6865, 0.25], ["Nb", "4a", 0, 0, 0], ["O", "4e", 0, 0.0617, 0.25], ["O", "8f", 0.0965, 0.2013, 0.6], ["O", "8f", 0.2003, 0.4401, 0.913]], "relaxed_in": "r²SCAN", "starting_structure": "a calculated one from the Alexandria database"}, "ground_state": {"method": "r²SCAN", "program": "our DFT code", "energy_above_hull_meV_per_atom": 9, "magnetic_order": "none"}, "notes_on_the_results": {"notes": ["No conductivity was calculated, since the Boltzmann equation needs every phonon to be real.", "There are imaginary modes at 3 of the 6 wavevectors that were calculated. The lowest calculated mode is 41i cm⁻¹ at the zone-boundary point q = (1, 0, 0) ≡ (0, 1, 0). It has 79% of its kinetic energy on Nb and 17% on Sr, and moves the atoms mostly along c. Nb moves furthest. So the crystal would distort at 0 K, unless zero-point motion prevents it. Heat can make such a structure stable, which harmonic phonons can't show."]}, "run_times": {"this_property": ["Our DFT code, r²SCAN single point, 31 runs (16 atoms, 4×4×4 k-mesh): 9 to 22 s each on 4 vCPUs (AMD EPYC), summing to 9.6 min.", "Our DFT code, r²SCAN single point, 91 runs (32 atoms, 32 k-points): 12 to 26 s each on 16 vCPUs (AMD EPYC), summing to 25 min.", "Our DFT code, r²SCAN DFPT permittivity and Born charges with their ground state (16 atoms, 45 k-points, further k-points of its own for the field's response): 25 s on 16 vCPUs (AMD EPYC).", "phonopy, phonon spectrum and thermal properties from given force constants (16 atoms): 6 s on 4 vCPUs (AMD EPYC).", "phonopy, phonon density of states from given force constants (16 atoms): 3 s on 4 vCPUs (AMD EPYC).", "Together these used 7.4 vCPU-hours."]}}